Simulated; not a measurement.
{"series": "added F (3 for each (1×1) cell), on bare bcc (100) faces of the class: metal", "what_changes": "the material, and with it the slab's cell and thickness", "about": "These values are gathered from the members' own records, and the series may have further members that aren't given here. A pair of members is compared in the methods that have both. The methods disagree on it if two put it in opposite orders, each by more than any stated margin, and it's otherwise too close to tell if one is within that margin. Signs are counted likewise. A percentage is null where the mean size is within the margin. Agreement between methods doesn't show that they're right.", "quantities": [{"quantity": "the mean energy of 1/2 F₂(g) → F(surface), in eV", "methods_and_checks": ["r²SCAN+rVV10, on the lowest structures that a search on learned potentials and DFT's relaxations found. A mean or a change counts from the starting surface. RPBE and rev-vdW-DF2 are single points on the r²SCAN+rVV10 structures and lattice, and of those only rev-vdW-DF2 has dispersion. The cell keeps the untreated lattice, so a modified layer can be strained. Energies have no zero-point, thermal or spin–orbit terms, and none is a barrier. Against measurements, r²SCAN+rVV10 overbound atoms on metals by a mean 12% of their bonds (28% for halogens), where RPBE erred by 5%, and its shifts of levels were off by 38%. Both missed our marks."], "members": [{"member": "bare Mo(100), at 30.3 per nm²", "note": "Back bonds broken in the cell: 24. Added atoms that lie beneath a neighbour: 7. Atoms other than H, N, O, S and halogens that lie over 1.2 Å from the starting places that they best match: 4 Mo (up to 5.5 Å; 4 lifted by over 1.5 Å, and at most 4.2). New bonds among the surface's own atoms: 1 Mo–Mo. Its own record lists a doubt.", "r²SCAN+rVV10": -3.76, "RPBE": -3.2, "rev-vdW-DF2": -3.47}, {"member": "bare Nb(100), at 27.6 per nm²", "note": "Back bonds broken in the cell: 13. Added atoms that lie beneath a neighbour: 4. Atoms other than H, N, O, S and halogens that lie over 1.2 Å from the starting places that they best match: 2 Nb (up to 4.4 Å; 2 lifted by over 1.5 Å, and at most 3.9). Its own record lists a doubt.", "r²SCAN+rVV10": -4.51, "RPBE": -3.89, "rev-vdW-DF2": -4.22}, {"member": "bare W(100), at 30.0 per nm²", "note": "Back bonds broken in the cell: 11. Added atoms that lie beneath a neighbour: 2. Atoms other than H, N, O, S and halogens that lie over 1.2 Å from the starting places that they best match: 2 W (up to 4.1 Å; 2 lifted by over 1.5 Å, and at most 3.7). Its own record lists a doubt.", "r²SCAN+rVV10": -3.83, "RPBE": -3.28, "rev-vdW-DF2": -3.59}], "agreement": {"margin": 0.03, "all methods": {"on_each_member's_sign": {"agree": 3, "disagree": 0}, "on_each_pair's_order": {"agree": 3, "disagree": 0}}, "RPBE against r²SCAN+rVV10": {"on_each_member's_sign": {"agree": 3, "disagree": 0}, "on_each_pair's_order": {"agree": 3, "disagree": 0}, "mean_difference": 0.577, "mean_absolute_difference_as_percent_of_the_mean_size": 14.3, "mean_absolute_difference_in_changes_between_members_as_percent_of_their_mean_size": 9.3}, "rev-vdW-DF2 against r²SCAN+rVV10": {"on_each_member's_sign": {"agree": 3, "disagree": 0}, "on_each_pair's_order": {"agree": 3, "disagree": 0}, "mean_difference": 0.273, "mean_absolute_difference_as_percent_of_the_mean_size": 6.8, "mean_absolute_difference_in_changes_between_members_as_percent_of_their_mean_size": 6.7}}}, {"quantity": "the change of the work function, in eV", "methods_and_checks": ["r²SCAN+rVV10, on the lowest structures that a search on learned potentials and DFT's relaxations found. A mean or a change counts from the starting surface. RPBE and rev-vdW-DF2 are single points on the r²SCAN+rVV10 structures and lattice, and of those only rev-vdW-DF2 has dispersion. The cell keeps the untreated lattice, so a modified layer can be strained. Energies have no zero-point, thermal or spin–orbit terms, and none is a barrier. Against measurements, r²SCAN+rVV10 overbound atoms on metals by a mean 12% of their bonds (28% for halogens), where RPBE erred by 5%, and its shifts of levels were off by 38%. Both missed our marks. A rebuilt layer's shift of levels depends on the structure that its search ended in, which all the methods share. In 76 such layers a second search moved it by a mean 22% (0.24 eV) in r²SCAN+rVV10, and by up to 2 eV, with a change of sign. It moved 78 plain overlayers' shifts by a mean 4%, and seven of those by 0.05 to 0.5 eV."], "members": [{"member": "bare Mo(100), at 30.3 per nm²", "note": "Its own record lists a doubt.", "r²SCAN+rVV10": 2.43, "RPBE": 2.17, "rev-vdW-DF2": 1.99}, {"member": "bare Nb(100), at 27.6 per nm²", "note": "Its own record lists a doubt.", "r²SCAN+rVV10": 1.7, "RPBE": 1.73, "rev-vdW-DF2": 1.64}, {"member": "bare W(100), at 30.0 per nm²", "note": "Its own record lists a doubt.", "r²SCAN+rVV10": 1.14, "RPBE": 1.09, "rev-vdW-DF2": 1.03}], "agreement": {"margin": 0.03, "all methods": {"on_each_member's_sign": {"agree": 3, "disagree": 0}, "on_each_pair's_order": {"agree": 3, "disagree": 0}}, "RPBE against r²SCAN+rVV10": {"on_each_member's_sign": {"agree": 3, "disagree": 0}, "on_each_pair's_order": {"agree": 3, "disagree": 0}, "mean_difference": -0.0933, "mean_absolute_difference_as_percent_of_the_mean_size": 6.5, "mean_absolute_difference_in_changes_between_members_as_percent_of_their_mean_size": 22.5}, "rev-vdW-DF2 against r²SCAN+rVV10": {"on_each_member's_sign": {"agree": 3, "disagree": 0}, "on_each_pair's_order": {"agree": 3, "disagree": 0}, "mean_difference": -0.203, "mean_absolute_difference_as_percent_of_the_mean_size": 11.6, "mean_absolute_difference_in_changes_between_members_as_percent_of_their_mean_size": 29.5}}}]}